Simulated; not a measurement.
{"formula": "Pd12AuB4", "space_group": "Im-3", "property": "electric field gradients and quadrupole couplings", "method": {"name": "r²SCAN", "program": "our DFT code", "known_error": "In our tests on 74 crystals, 83 quadrupole couplings of various elements lay typically 10% from the measured ones, and within 25% four times in five, though small ones can be far off."}, "notes": ["The gradients are for atoms at rest. Vzz is the tensor's principal value of largest size. A coupling is the size of eQVzz/h, for the isotope's tabulated quadrupole moment Q (Stone, IAEA, INDC(NDS)-0833, 2021).", "Spin–orbit coupling is left out, which can move the gradients at and beside Au. In our tests it moved some heavy elements' by next to nothing, and Bi's in Bi₂Se₃ by over half.", "The gradient at Pd is what is left of large parts that cancel. In our repeats of gradients over 0.3 × 10²¹ V/m² that passed our other checks, our DFT code's and VASP's sizes differed by over a quarter at 3 of 36 sites of Pd and 12 of 55 of Pt."], "caution": "Some of these results are doubtful; see the notes after them.", "structure": {"cell": {"a": 7.782}, "sites": [["Pd", "24g", 0, 0.1768, 0.3203], ["Au", "2a", 0, 0, 0], ["B", "8c", 0.25, 0.25, 0.25]], "relaxed_in": "r²SCAN", "starting_structure": "a calculated one from the Alexandria database"}, "values": {"sites": {"Pd": {"Vzz_1e21_V_per_m2": 4.1, "asymmetry": 0.9, "isotope": "105Pd", "quadrupole_coupling_size_MHz": 65.4, "highest_NQR_line_MHz": 17.6}, "Au": {"Vzz_1e21_V_per_m2": 0.0}, "B": {"Vzz_1e21_V_per_m2": 0.2, "asymmetry": 0.0, "Vzz_axis": "along ⟨111⟩", "isotope": "11B", "quadrupole_coupling_size_MHz": 0.198, "highest_NQR_line_MHz": 0.099}}}, "ground_state": {"method": "r²SCAN", "program": "our DFT code", "energy_above_hull_meV_per_atom": 69, "magnetic_order": "none"}, "notes_on_the_results": {"notes": ["Among the atoms of B, Vzz lies along 4 different directions.", "By Löwdin's projections, B's p orbital along the axis of Vzz holds 0.80 electrons, and the two across it 0.83 each on average. These counts move charge from anions to cations, so they compare only between sites with like neighbours, and to about 0.03 electron. In our tests an imbalance of under 0.2 electron followed the gradient poorly.", "At Pd, a coarser mesh of k-points may change the gradient by up to a quarter, or by 0.04 × 10²¹ V/m² where it is small.", "Where the asymmetry is near 1, Vzz's sign and axis say little."]}, "run_times": {"this_property": ["Our DFT code, r²SCAN single point with electric field gradients (17 atoms, 864 k-points): 6 s on 16 vCPUs (AMD EPYC).", "Our DFT code, r²SCAN single point with electric field gradients (17 atoms, 8×8×8 k-mesh): 20 s on 4 vCPUs (AMD EPYC).", "Our DFT code, r²SCAN single point (17 atoms, 8×8×8 k-mesh): 32 s on 4 vCPUs (AMD EPYC).", "Together these used 5.1 vCPU-minutes."]}}